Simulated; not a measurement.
{"formula": "Ni2SnTe3", "space_group": "P-3m1", "property": "orbital make-up of the electronic states", "method": {"name": "r²SCAN+rVV10, with Löwdin's projections of the states", "program": "our DFT code", "known_error": "In our tests on 61 crystals, our DFT code and VASP agreed within 0.05 eV on a centre and 1 point on a share nine times in ten, but another choice of orbitals often changes a share by 10 to 60% of itself, and typically moves a centre by 0.1 eV, or by 0.3 for an early metal's d and 0.7 for a metal's p."}, "notes": ["Our DFT code projects the states on free atoms' orbitals, made orthogonal by Löwdin's method, and our own script averages over energy, so counts and shares are approximate.", "A shell's centre is the mean energy of the middle 80% of its filled states, over all its element's atoms, and its marks are the means around their 10% and 90% points. Its count includes its share of the bonds, so a formally empty shell has one too.", "Energies are from the Fermi level, and states are counted down to −12 eV, or −17 for Sn 5s, Sn 5p, Te 5s and Te 5p. A shell may have gaps between its marks, so its centre is a mean and needn't be a level. Weight in a distant band can pull a mark far out, and the centre too.", "Densities of states are of both spins, and are converged to about 5%, except beside narrow peaks and in dips. Those at the Fermi level are averaged over about 0.1 eV, so beside a steep edge they take in its tail.", "The rest of the states lies in shells that aren't named, such as most elements' outer s, or in no orbital, as between the atoms. Most metals' empty p shells aren't projected on, so their neighbours' counts and shares take in part of that weight.", "These states are calculated without spin–orbit coupling, which would split Sn 5p and Te 5p."], "values": {"filled_shells": {"Ni 3d": {"electrons_per_atom": 8.9, "centre_eV": -2.48, "lower_mark_eV": -4.0, "upper_mark_eV": -1.5}, "Sn 5s": {"electrons_per_atom": 1.8, "centre_eV": -7.04, "lower_mark_eV": -8.6, "upper_mark_eV": -2.2}, "Sn 5p": {"electrons_per_atom": 2.4, "centre_eV": -3.32, "lower_mark_eV": null, "upper_mark_eV": -0.6}, "Te 5s": {"electrons_per_atom": 1.9, "centre_eV": -11.93, "lower_mark_eV": -13.3, "upper_mark_eV": -7.2}, "Te 5p": {"electrons_per_atom": 4.2, "centre_eV": -3.76, "lower_mark_eV": -6.4, "upper_mark_eV": -1.2}}, "states_at_the_fermi_level_per_eV_per_atom": 0.6, "mean_states_per_eV_per_atom_in_ranges_from_the_fermi_level": {"−1.5 to 0 eV": 0.48, "−0.3 to 0 eV": 0.44, "0 to 0.3 eV": 0.63, "0 to 1.5 eV": 0.54}, "shares_at_the_fermi_level_percent": {"Te 5p": 37, "Ni 3d": 34, "Sn 5p": 19, "Te 5s": 3, "Sn 5s": 2, "the rest": 5}, "states_at_the_fermi_level_per_eV_per_atom_of_its_element": {"Ni 3d": 0.61, "Sn 5s": 0.07, "Sn 5p": 0.67, "Te 5s": 0.042, "Te 5p": 0.45}}, "structure": {"cell": {"a": 7.64, "c": 5.301}, "sites": [["Ni", "1a", 0, 0, 0], ["Ni", "3e", 0.5, 0, 0], ["Sn", "2d", "1/3", "2/3", 0.2758], ["Te", "6i", 0.1714, 0.8286, 0.7588]], "relaxed_in": "r²SCAN+rVV10", "starting_structure": "a calculated one from the Alexandria database"}, "ground_state": {"method": "r²SCAN+rVV10", "program": "our DFT code", "energy_above_hull_meV_per_atom": 45, "magnetic_order": "none"}, "notes_on_the_results": {"notes": ["Part of Sn 5p lies far down, among the s bands, which pull its lower mark down to −8.9 eV, so that isn't given as a value.", "Within 1.5 eV of the Fermi level the density of states, per eV and atom and averaged over about 0.1 eV, is highest (0.88) at the lower end of that range. Within 1.5 eV of the Fermi level it is lowest (0.24) at −0.65 eV."]}, "run_times": {"this_property": ["Our DFT code, r²SCAN+rVV10 single point with density of states (12 atoms, 252 k-points, 1,300-point k-mesh for the density of states): 37 s on 16 vCPUs (AMD EPYC)."]}}